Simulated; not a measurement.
{"formula": "TaW7", "space_group": "P4/mmm", "property": "surface energy and work function", "of": {"face": "(1 0 1)", "termination": "half a plane of TaW, with 2 W at 0.92 Å beneath it as cut"}, "method": {"name": "r²SCAN on a slab", "program": "dft", "known_error": "In our r²SCAN tests, work functions were 0.2 eV too low on average and up to 0.7 (37 faces of 16 crystals), and five elements' mean surface energies within 21% of measurement; compounds' are untested."}, "notes": ["The surface stress is rough: in our test on one face of a metal, it went from 0.8 to 1.9 N/m with the mesh and the thickness.", "The cut leaves half of one plane on each side, and a face that ends in a whole plane can have very different values.", "The cut breaks 48.5 W–W (2.75 to 3.22 Å) and 20.0 Ta–W (2.77 to 3.19 Å) bonds per nm², for the two new faces together.", "The slab is bare and stoichiometric. A learned potential (PET-OMat) chose its cut and starting positions, from which r²SCAN relaxed it. A reconstruction may have been missed, and no other thickness was tried.", "The values leave out spin–orbit coupling."], "structure": {"cell": {"a": 4.498, "c": 6.374}, "sites": [["Ta", "1a", 0, 0, 0], ["W", "1b", 0, 0, 0.5], ["W", "1c", 0.5, 0.5, 0], ["W", "1d", 0.5, 0.5, 0.5], ["W", "4i", 0, 0.5, 0.2524]], "relaxed_in": "r²SCAN", "starting_structure": "a calculated one from the Open Quantum Materials Database", "slab": {"atoms": 48, "thickness_A": 11.0, "surface_cell": {"a": 7.8, "b": 9.0, "gamma": 90.0}}}, "values": {"surface_energy_J_per_m2": 3.93, "work_function_eV": 4.01, "tensile_surface_stress_averaged_over_directions_N_per_m": 2.7, "outer_atoms_move_out_from_slab_middle_A": {"W": -0.32, "Ta": -0.23}}, "ground_state": {"method": "r²SCAN", "program": "dft", "energy_above_hull_meV_per_atom": 2, "magnetic_order": "none"}, "notes_on_the_results": {"notes": ["Another cut of this face gives 3.86 J/m², as the mean of its two sides.", "Another cut of this face gives 3.91 J/m², as the mean of its two sides."]}, "run_times": {"this_property": ["The learned potential PET-OMat, first guess at the structure, which DFT may not use (8 atoms): 9 s on 4 vCPUs (AMD EPYC).", "The learned potential PET-OMat, screening and relaxations of candidate slabs, 4 runs (at most 112 atoms): from 16 s (1 face) to 87 s (13 faces) on 16 vCPUs, summing to 2.8 min.", "r²SCAN relaxation in a fixed cell (24 atoms, 54 k-points, cell with vacuum, 5 steps): 4 s on one H100 GPU.", "r²SCAN relaxation in a fixed cell, 5 runs (cell with vacuum): from 15 s (16 atoms, 81 k-points, 4 steps) to 2.1 min (48 atoms, 25 k-points, 6 steps) on 16 vCPUs (AMD EPYC), summing to 6.0 min.", "r²SCAN single point, 5 runs: from 23 s (8 atoms, 1,755 k-points) to 2.8 min (24 atoms, 117 k-points, cell with vacuum) on 4 vCPUs, summing to 5.7 min.", "r²SCAN single point, 6 runs: from 20 s (16 atoms, 1,001 k-points) to 1.7 min (48 atoms, 49 k-points, cell with vacuum) on 16 vCPUs (AMD EPYC), summing to 5.7 min.", "Together these used 4.3 vCPU-hours and 4 s of an H100.", "These runs were for 6 cuts of its faces together."]}}